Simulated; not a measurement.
{"material": "amorphous Pb₄₀Te₆₀ oxide", "nominal_atomic_percent": {"O": 61.54, "Pb": 15.38, "Te": 23.08}, "how_its_cells_were_made": "The learned potential PET-MAD-S 1.6 cooled 6 melts of about 100 atoms (starting temperature 3300 to 3700 K) at 73 to 81 K/ps, with its pressure corrected to DFT's, to 45% of their starting temperature, and then to 300 K in a few ps. VASP, in r²SCAN+rVV10 without spin, then relaxed each glass's atoms and volume at 0 K. Springs kept the hot anions from pairing. So fast a quench leaves more disorder than a real glass has, and the composition may really crystallise or unmix.", "cell": "Number 5 of 6. One cell's values scatter about the glass's.", "atoms_in_the_cell": {"O": 62, "Pb": 16, "Te": 23}, "structure": {"method": "A learned potential's quench, last relaxed in r²SCAN+rVV10 by our DFT code.", "cubic_cell_side_angstrom": 12.114, "positions_angstrom": {"O": [[10.26, 9.82, 6.78], [5.61, 2.84, 8.18], [2.63, 6.68, 10.04], [6.73, 11.42, 1.15], [11.8, 9.6, 11.38], [0.67, 8.48, 6.98], [0.89, 1.55, 6.85], [10.35, 3.5, 8.12], [8.3, 1.62, 1.09], [0.69, 6.91, 2.52], [9.69, 11.13, 11.84], [4.12, 6.51, 5.14], [1.63, 5.27, 0.34], [10.3, 6.12, 2.85], [1.82, 10.02, 3.31], [1.87, 3.86, 2.77], [3.57, 1.91, 6.03], [6.26, 10.6, 3.62], [1.63, 11.31, 0.76], [0.05, 11.68, 8.64], [10.48, 7.14, 7.9], [7.54, 6.86, 9.12], [4.31, 10.0, 1.89], [9.26, 8.58, 10.61], [0.23, 5.23, 9.63], [5.68, 7.85, 3.24], [7.83, 1.68, 7.31], [3.89, 9.15, 4.88], [0.46, 2.32, 9.71], [11.04, 6.96, 0.22], [10.43, 2.34, 2.89], [6.15, 2.32, 10.78], [1.48, 1.2, 4.22], [10.92, 2.24, 0.25], [8.14, 11.12, 9.0], [2.32, 11.24, 7.08], [4.0, 0.96, 11.57], [7.04, 6.0, 4.9], [10.95, 9.36, 3.92], [9.73, 5.28, 5.71], [11.73, 3.37, 5.15], [7.54, 6.16, 12.07], [9.94, 1.38, 9.87], [6.46, 1.53, 3.81], [10.36, 0.84, 5.21], [5.02, 6.75, 8.06], [4.94, 0.34, 9.03], [3.53, 3.31, 0.46], [7.6, 3.98, 2.86], [4.81, 3.47, 2.69], [3.46, 0.97, 2.15], [8.44, 9.23, 2.72], [2.41, 4.72, 8.0], [6.02, 9.14, 9.31], [5.94, 4.94, 10.13], [8.41, 3.69, 11.38], [2.29, 8.49, 0.27], [11.88, 11.76, 2.67], [2.04, 9.38, 9.81], [6.52, 10.44, 6.83], [9.04, 7.75, 4.93], [7.36, 4.42, 6.92]], "Pb": [[7.96, 6.46, 2.67], [3.05, 8.07, 2.81], [11.73, 5.09, 7.18], [3.96, 11.37, 3.94], [8.05, 0.2, 2.88], [1.06, 1.65, 1.96], [9.4, 6.33, 10.34], [9.77, 0.27, 7.75], [11.48, 7.11, 4.55], [11.68, 0.1, 11.07], [2.8, 9.03, 7.58], [4.44, 4.89, 6.86], [7.79, 0.23, 11.2], [5.66, 0.52, 6.82], [3.5, 10.54, 11.79], [0.1, 11.47, 5.04]], "Te": [[4.69, 1.86, 1.12], [0.56, 10.24, 1.91], [4.55, 1.96, 9.86], [6.27, 9.69, 1.97], [7.49, 9.57, 8.16], [7.49, 3.19, 8.36], [9.15, 9.57, 4.44], [1.65, 0.43, 8.24], [5.81, 7.08, 9.73], [10.08, 9.27, 0.01], [11.68, 5.78, 1.52], [1.29, 8.01, 10.87], [10.08, 2.65, 4.77], [8.25, 6.2, 6.33], [1.92, 2.54, 5.47], [10.88, 3.09, 9.93], [6.21, 3.38, 3.96], [11.27, 8.85, 8.04], [9.53, 3.04, 1.18], [5.34, 7.92, 5.12], [6.73, 4.46, 11.81], [2.94, 4.8, 1.61], [2.04, 4.83, 9.84]]}}, "density": {"method": "The volume that VASP's r²SCAN+rVV10 gave after the learned potential's quench.", "known_error": "It was 4% from the measured density (root mean square) in 45 oxide glasses and dense films.", "g_per_cm3": 6.76}, "thermal_conductivity": {"method": "Calculated by the harmonic theory of Allen and Feldman, in r²SCAN+rVV10 without spin, by our plane-wave PAW DFT code. That relaxed the cell's atoms again at its volume, to 0.003 eV/Å, and found its force constants by perturbation theory, at 500 eV and Γ. They were interpolated to 4×4×4 wavevectors, with the long-ranged forces of the Born charges. A mode's diffusivity sums its couplings to the others by the heat flux, and we gave that sum's delta function a Gaussian's standard deviation of 0.71 meV, which is four spacings of the lower half of the modes. The modes have Bose–Einstein statistics, and the structure is frozen at every temperature. Anharmonicity, the long free paths of sound waves, any electrons' heat and a film's interfaces are left out.", "known_error": "It usually reads low, and it failed its check on films. For about 55 bulk oxide glasses at room temperature, it gave a median 0.8 of the measured value, and 0.65 to 1.1 for eight in ten. About a quarter of those were measured as diffusivities, which we multiplied by our own heat capacities. For 19 oxide and nitride films the median was 0.8 too, but that range was 0.5 to 1.6, and it predicted the changes between one laboratory's films no better than assuming none. In–Zn and In–Ga–Zn oxides read 0.45 to 0.75, and no oxide of Hf or Zr could be checked. Other temperatures are nearly unchecked, and the cold values can be much lower still, as Si₃N₄'s was at 100 K.", "cautions": ["Some of these results are doubtful; see the notes after them."], "at_300_k_w_per_m_k": 0.381, "along_x_y_and_z_at_300_k_w_per_m_k": [0.352, 0.412, 0.379], "by_temperature_w_per_m_k": {"100 K": 0.245, "150 K": 0.299, "200 K": 0.336, "250 K": 0.362, "300 K": 0.381, "400 K": 0.405, "500 K": 0.418, "600 K": 0.426}, "notes_on_the_results": {"cautions": ["In this cell, some interpolated modes away from Γ are imaginary, and are left out."]}}, "dielectric_response": {"method": "Perturbation theory in r²SCAN+rVV10 by our DFT code, on a shifted 2×2×2 mesh, with the ions' part from the harmonic modes at Γ. One soft mode can dominate that part in a cell.", "known_error": "These weren't themselves checked against measurements. In 356 oxide cells both constants were a median 2% above those of a method in VASP, whose static constant erred by about 25% against measured oxides. That one was 1.6 to 1.8 times too high for five of nine films with much La or Zr, and only 0.4 to 0.6 of the four highest measured constants, those of Nb₂O₅, SrTa₂O₆, LaLuO₃ and a bismuth borate.", "electronic_dielectric_constant": 4.63, "static_dielectric_constant": 22.5, "mean_born_charges_e": {"O": -2.23, "Pb": 3.25, "Te": 3.74}}, "run_times": ["r²SCAN+rVV10 relaxation, perturbation theory with a field and Allen–Feldman sums in our DFT code (101 atoms): 955 s on 16 vCPUs (AMD EPYC)."]}